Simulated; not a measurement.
{"formula": "Ac3Cu2GaO9", "space_group": "P-3m1", "property": "refractive index and optical absorption", "method": {"name": "r²SCAN by independent particles, moved to HSE06's gap, without excitons, local fields, phonons or spin–orbit coupling", "program": "dft", "known_error": "We have no test on magnets, and in our tests on 54 other crystals with direct gaps over 1.2 eV, it missed the refractive index measured below the gap by 3% on average."}, "notes": ["HSE06 can hold up moments and open a false gap in a compound of more than divalent copper that is really a metal.", "The onsets share the error of HSE06's gap. In our tests on nine magnetic oxides of copper, HSE06's gap was always wider than the measured one, by 1.4 eV on average.", "The remaining notes are on the crystal's structure and ground state.", "r²SCAN can choose the wrong magnetic order, or give one to a crystal that really has none."], "caution": "Some of these results are doubtful; see the notes after them.", "values": {"refractive_index_at_long_wavelengths": 2.85, "electronic_permittivity": 8.11, "refractive_index_at_589_nm": 3.88, "refractive_index_at_589_nm_by_polarisation": {"across c": 3.93, "along c": 3.77}, "birefringence_at_long_wavelengths": 0.003, "birefringence_at_589_nm": 0.166, "abbe_number": null, "onset_of_direct_absorption_at_1_per_μm_eV": 1.7, "onset_above_band_gap_eV": 0.07, "onset_of_direct_absorption_at_10_per_μm_eV": 2.24, "direct_absorption_at_589_nm_per_μm": 4.1, "efficiency_of_an_ideal_solar_cell_0.5_μm_thick_by_direct_absorption_percent": 26.6}, "structure": {"cell": {"a": 5.559, "c": 6.793}, "sites": [["Cu", "2d", "1/3", "2/3", 0.3343], ["Ga", "1a", 0, 0, 0], ["Ac", "1b", 0, 0, 0.5], ["Ac", "2d", "1/3", "2/3", 0.8327], ["O", "3f", 0.5, 0, 0.5], ["O", "6i", 0.1662, 0.8338, 0.1664]], "relaxed_in": "r²SCAN", "starting_structure": "a calculated one from the Alexandria database"}, "ground_state": {"method": "r²SCAN", "program": "dft", "energy_above_hull_meV_per_atom": 22, "magnetic_order": "antiferromagnetic"}, "notes_on_the_results": {"notes": ["Every transition is moved up by 1.28 eV, which makes the least direct gap 1.69 eV, as in HSE06. The band gap in HSE06 is 1.63 eV, and without phonons nothing is absorbed between the two.", "The transition across r²SCAN's least direct gap, at L, is weak: its Kane energy 2|p|²/m is 0.09 eV, as a mean over polarisations (0.13 across c and 0.00 along c). The first transition at that point whose mean Kane energy is 1 eV or more lies 0.72 eV higher.", "Some polarisation reaches 1 per μm at 1.69 eV, and at 2.15 eV all of them do, a spread of 0.46 eV. By axis, it is first reached at 1.69 eV across c and 2.15 eV along c.", "Up to 9 eV, the mean ε₂, smoothed by 0.1 eV, has peaks of 15 at 2.8 eV and 1.0 at 5.3 eV.", "Light of 589 nm lies above the direct gap, so the index there is the real part of a complex one, which we haven't tested and which can change fast with the wavelength. The mean index rises by 0.0699 from 656 to 486 nm, for an Abbe number of 41.4, which doesn't count, since the crystal absorbs at or near those wavelengths.", "Sunlight (AM1.5G) offers 24.6 mA/cm² above the band gap of 1.63 eV, of which a film 500 nm thick on a mirror, with no reflection at its front, absorbs 21.7 by direct transitions. With only the radiative loss of a perfect absorber with that gap, a film's efficiency would be 26.6%. That is as uncertain as the absorption near the edge.", "The shift exceeds the gap that it corrects, so the strength of the absorption near the edge is uncertain. Where that absorption is strong, the index is uncertain too, even at long wavelengths. In a magnet one shift for all transitions is crude, and those within an ion's own shell, which colour many such crystals, are missing.", "The remaining notes are on the crystal's structure and ground state.", "Without a U, the gap in r²SCAN of a compound with moments on an open d shell can be several times too narrow."]}, "run_times": {"this_property": ["HSE06 single point with band energies (15 atoms, 36 k-points, bands at 4 k-points, spin-polarised): 96 s on 32 vCPUs (Intel Xeon).", "r²SCAN single point with independent-particle optics, 2 runs (15 atoms, 288 k-points, spin-polarised): 73 s (1 k-point for the optics, 54 empty bands) and 13 min (78 empty bands, k·p interpolation between the k-points) on 16 vCPUs (Intel Xeon).", "Together these used 4.8 vCPU-hours."]}}